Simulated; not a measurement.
{"formula": "CaCuP", "space_group": "P6_3/mmc", "property": "electric field gradients and quadrupole couplings", "method": {"name": "r²SCAN", "program": "dft", "known_error": "In our tests on 74 crystals, 83 quadrupole couplings of various elements lay typically 10% from the measured ones, and within 25% four times in five, though small ones can be far off."}, "notes": ["The gradients are for atoms at rest. Vzz is the tensor's principal value of largest size. A coupling is the size of eQVzz/h, for the isotope's tabulated quadrupole moment Q (Stone, IAEA, INDC(NDS)-0833, 2021)."], "caution": "Some of these results are doubtful; see the notes after them.", "values": {"sites": {"Ca": {"Vzz_1e21_V_per_m2": -0.62, "asymmetry": 0.0, "isotope": "43Ca", "quadrupole_coupling_size_MHz": 0.615, "highest_NQR_line_MHz": 0.132}, "Cu": {"Vzz_1e21_V_per_m2": 11.8, "asymmetry": 0.0, "Vzz_axis": "along c", "isotope": "63Cu", "quadrupole_coupling_size_MHz": 62.5, "highest_NQR_line_MHz": 31.3}, "P": {"Vzz_1e21_V_per_m2": -0.87, "asymmetry": 0.0}}}, "structure": {"cell": {"a": 4.01, "c": 7.894}, "sites": [["Ca", "2a", 0, 0, 0], ["Cu", "2c", "1/3", "2/3", 0.25], ["P", "2d", "1/3", "2/3", 0.75]], "relaxed_in": "r²SCAN", "starting_structure": "a calculated one from the Materials Project"}, "ground_state": {"method": "r²SCAN", "program": "dft", "energy_above_hull_meV_per_atom": 0, "magnetic_order": "none"}, "notes_on_the_results": {"notes": ["By Löwdin's projections, Cu's d orbitals hold 9.74 electrons, and dxy + dx²−y² − (dxz + dyz)/2 − dz² is −0.04, with z along the axis of Vzz. These counts move charge from anions to cations, so they compare only between sites with like neighbours, and to about 0.03 electron. A positive imbalance makes Vzz more positive, but uneven p orbitals, which aren't counted, often outweigh it.", "At Ca and P, a coarser mesh of k-points may change the gradient by up to a quarter, or by 0.04 × 10²¹ V/m² where it is small.", "The remaining notes are on the crystal's structure and ground state.", "The ground state's bands, in r²SCAN, touch or overlap only slightly, and that functional can close a real gap."]}, "run_times": {"this_property": ["r²SCAN single point with electric field gradients, 2 runs (6 atoms): 22 s (2,048 k-points) and 30 s (4,400 k-points) on 4 vCPUs (Intel Xeon).", "r²SCAN single point (6 atoms, 1,008 k-points): 5 s on 4 vCPUs (AMD EPYC).", "Together these used 3.8 vCPU-minutes."]}}